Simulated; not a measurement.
{"formula": "Na2HfI6", "space_group": "R-3", "property": "one free layer's structure and bands, and the energy to peel it off the crystal", "method": {"name": "r²SCAN+rVV10, with HSE06 for the gap that is marked so", "program": "dft", "known_error": "In our tests its exfoliation energies lay within the wide scatter of measurements for three crystals and 35% under the one measurement for a fourth, the gaps of 11 monolayers were on average a fifth narrower than tunnelling spectra give on a substrate (which itself narrows them), and the ionisation energies of three dichalcogenides were within 0.15 eV of the usual values on a substrate, so that with the narrow gaps their affinities came out 0.4 to 0.6 eV too large, while wide-gap BN's ionisation energy was 1.5 eV too small. Those tests were all without HSE06."}, "notes": ["The layer's other figures leave out spin–orbit coupling.", "The shortest contact between the crystal's layers is I–I.", "The layer was relaxed with about 14 Å of vacuum between its images, keeping its symmetry, and wasn't tested for distortions or unstable vibrations. Its cell is converged to about 0.3% by its stress, with any steps made between relaxations in fixed cells.", "The space group and the ground state are the bulk crystal's, as are the sizes of the errors in the later notes, though their warnings about the method hold for the layer too.", "The remaining notes are on the crystal's structure and ground state.", "The gap of a halide in r²SCAN+rVV10 is typically 25 to 35% too narrow, by our tests.", "With spin–orbit coupling a gap in r²SCAN+rVV10 is usually too narrow, so it needn't be nearer the real one than the gap without."], "caution": "Some of these results are doubtful; see the notes after them.", "structure": {"free_layer": {"layer_group_in_its_standard_setting": "p-31m", "cell": {"a": 7.606, "b": 7.606, "gamma": 120.0}, "columns": ["element", "x", "y", "height_Å"], "atoms": [["Na", 0.3333, 0.6667, 0.0], ["Na", 0.6667, 0.3333, 0.0], ["Hf", 0.0, 0.0, 0.0], ["I", 0.0, 0.6974, -1.696], ["I", 0.3026, 0.3026, -1.696], ["I", 0.6974, 0.0, -1.696], ["I", 0.0, 0.3026, 1.696], ["I", 0.3026, 0.0, 1.696], ["I", 0.6974, 0.6974, 1.696]], "relaxed_in": "r²SCAN+rVV10"}, "bulk_crystal": {"cell": {"a": 7.594, "c": 20.243}, "sites": [["Na", "6c", 0, 0, 0.3275], ["Hf", "3a", 0, 0, 0], ["I", "18f", 0.0124, 0.3091, 0.0837]], "relaxed_in": "r²SCAN+rVV10", "starting_structure": "a calculated one, made by putting other elements into a structure from the Materials Project or the Crystallography Open Database and relaxing it with the learned potential PET-OMat"}}, "values": {"exfoliation_energy_meV_per_Å2": 11.2, "exfoliation_energy_meV_per_atom": 62, "layer_band_gap_eV": 2.78, "layer_gap_is_direct": null, "layer_least_direct_gap_eV": 2.84, "layer_least_direct_gap_at": "Γ", "layer_band_gap_hse06_eV": 3.39, "layer_band_gap_with_spin_orbit_eV": 2.4, "layer_ionisation_energy_eV": 6.81, "layer_electron_affinity_eV": 4.02, "layer_magnetic_order": "none", "layer_thickness_between_outermost_nuclei_Å": 3.39, "layer_strain_when_freed_percent": 0.2, "layer_spacing_in_the_crystal_Å": 6.75, "shortest_contact_between_layers_Å": 4.18}, "ground_state": {"method": "r²SCAN+rVV10", "program": "dft", "energy_above_hull_meV_per_atom": 0, "magnetic_order": "none"}, "notes_on_the_results": {"notes": ["The layer's gap comes out indirect, with its valence top at Γ and its conduction bottom at M, but by under 0.1 eV, too little for the method to settle.", "In HSE06, by the DFT code, at the same positions and without spin–orbit coupling, the layer's gap is 3.39 eV, direct or nearly so. The crystal's gap in HSE06 is 3.09 eV.", "In the DFT code's r²SCAN+rVV10, the layer's gap is 2.40 eV with spin–orbit coupling and 2.78 eV without."]}, "run_times": {"this_property": ["r²SCAN+rVV10 single point, 12 runs (9 atoms): from 5 s to 13 s (both of those: 36 k-points) on 4 vCPUs, summing to 1.8 min.", "r²SCAN+rVV10 relaxation in a fixed cell, 3 runs (9 atoms, 9 k-points, cell with vacuum): from 19 s (4 steps) to 23 s (5 steps) on 4 vCPUs (Intel Xeon), summing to 62 s.", "r²SCAN+rVV10 single point with band energies, 4 runs (9 atoms, 9 k-points, cell with vacuum): from 6 s to 15 s (both of those: bands at 30 k-points) on 16 vCPUs, summing to 40 s.", "HSE06 single point with band energies (9 atoms, 12 k-points, bands at 4 k-points, cell with vacuum): 32 s on 32 vCPUs (Intel Xeon).", "HSE06 single point with band energies (9 atoms, 3×3×3 k-mesh, bands at 1 k-point): 8 s on 16 vCPUs (AMD EPYC).", "r²SCAN+rVV10+SOC single point with band energies, 2 runs (9 atoms, 12 k-points, cell with vacuum): 9 s (with a search for the band edges over many further k-points) and 16 s (bands at 9 k-points) on 16 vCPUs (AMD EPYC).", "Together these used 48 vCPU-minutes."]}}